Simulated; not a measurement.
{"series": "HfO2 with 2n Al on cation sites, n Ti on cation sites and n anion vacancies, in a cell of 32 formula units, stress-free", "what_changes": "the number n", "about": "These values are gathered from the members' own records, and the series may have further members that aren't given here. A pair of members is compared in the methods that have both. The methods disagree on it if two put it in opposite orders, each by more than any stated margin, and it's otherwise too close to tell if one is within that margin. Signs are counted likewise. A percentage is null where the mean size is within the margin. Agreement between methods doesn't show that they're right.", "quantities": [{"quantity": "the monoclinic (P2₁/c) phase's energy over the polar phase's, in meV per formula unit", "methods_and_checks": ["DFT, from structures that the learned potential PET-MAD proposed. Each semilocal functional has its own relaxations, and any other method is a single point on those of r²SCAN+rVV10. The nearest checks against measurements follow, for r²SCAN+rVV10. The tetragonal phase's energy over the monoclinic's at 0 K, against the heats of that change in hot HfO2 and ZrO2: 28% too high on 2 values (mark 30%); the change is 98% off. This missed our marks. Whether the dopants with which one lab found a high remanent polarisation (Y, La, Sr, Ba, Nd, Sm and Er) favour polar over monoclinic HfO2, at 6.25%, more than those with a low one (Al, Ga, In, Mg, Co and Ni): 42 of 42 pairs go the right way. This met our marks. The order within either group wasn't tested. Which way HfO2's phases move with more Y, Sr, Ba, Mg or Ce, against experiment: 5 of 6 go the right way. This met our marks. The wrong one is Mg's."], "members": [{"member": "n = 0 (Hf32O64)", "r²SCAN+rVV10": -44.2, "r²SCAN": -61.7, "PBEsol": -60.8, "LDA": -49.6, "HSE06": -69.3, "RPA@r²SCAN": -45.1}, {"member": "n = 1 (Hf29Al2TiO63)", "r²SCAN+rVV10": -37.2, "r²SCAN": -54.0, "PBEsol": -52.3, "LDA": -41.1, "HSE06": -63.5}, {"member": "n = 2 (Hf26Al4Ti2O62)", "note": "Its own record lists a doubt. The cell that is listed as the polar phase is strongly distorted, and lies 25% of the way to the tetragonal phase.", "r²SCAN": -72.1, "PBEsol": -72.6, "LDA": -64.4, "HSE06": -79.8}]}, {"quantity": "the tetragonal (P4₂/nmc) phase's energy over the polar phase's, in meV per formula unit", "methods_and_checks": ["DFT, from structures that the learned potential PET-MAD proposed. Each semilocal functional has its own relaxations, and any other method is a single point on those of r²SCAN+rVV10. The nearest checks against measurements follow, for r²SCAN+rVV10. The tetragonal phase's energy over the monoclinic's at 0 K, against the heats of that change in hot HfO2 and ZrO2: 28% too high on 2 values (mark 30%); the change is 98% off. This missed our marks. Whether the dopants with which one lab found a high remanent polarisation (Y, La, Sr, Ba, Nd, Sm and Er) favour polar over monoclinic HfO2, at 6.25%, more than those with a low one (Al, Ga, In, Mg, Co and Ni): 42 of 42 pairs go the right way. This met our marks. The order within either group wasn't tested. Which way HfO2's phases move with more Y, Sr, Ba, Mg or Ce, against experiment: 5 of 6 go the right way. This met our marks. The wrong one is Mg's."], "members": [{"member": "n = 0 (Hf32O64)", "r²SCAN+rVV10": 81.3, "r²SCAN": 82.7, "PBEsol": 75.3, "LDA": 68.3, "HSE06": 77.2, "RPA@r²SCAN": 74.4}, {"member": "n = 1 (Hf29Al2TiO63)", "note": "Its own record lists a doubt. The cell that is listed as tetragonal is so only on average. It has distorted with the cell's own period, and only 39% of the Hf and Zr that could have eight bonds keep them. An undistorted tetragonal phase would lie higher.", "r²SCAN+rVV10": -2.0, "r²SCAN": -2.9, "PBEsol": -0.2, "LDA": -2.9, "HSE06": -7.3}, {"member": "n = 2 (Hf26Al4Ti2O62)", "note": "Its own record lists a doubt. The cell that is listed as the polar phase is strongly distorted, and lies 25% of the way to the tetragonal phase. The cell that is listed as tetragonal is so only on average. It has distorted with the cell's own period, and only 41% of the Hf and Zr that could have eight bonds keep them. An undistorted tetragonal phase would lie higher.", "r²SCAN": -46.2, "PBEsol": -42.3, "LDA": -47.0, "HSE06": -50.0}]}, {"quantity": "the polar phase's gap, in eV", "methods_and_checks": ["DFT, from structures that the learned potential PET-MAD proposed. Each semilocal functional has its own relaxations, and any other method is a single point on those of r²SCAN+rVV10. The gap counts a defect's level. The nearest checks against measurements follow. The HSE06 gap, against a film of Hf0.5Zr0.5O2: 6% too high on 1 value (mark 10%). This met our marks."], "members": [{"member": "n = 0 (Hf32O64)", "r²SCAN+rVV10": 4.98, "r²SCAN": 4.98, "PBEsol": 4.38, "LDA": 4.37, "HSE06": 6.14, "G₀W₀@r²SCAN": 6.47}, {"member": "n = 1 (Hf29Al2TiO63)", "r²SCAN+rVV10": 3.73, "r²SCAN": 3.72, "PBEsol": 3.31, "LDA": 3.31, "HSE06": 5.03}, {"member": "n = 2 (Hf26Al4Ti2O62)", "note": "Its own record lists a doubt. The cell that is listed as the polar phase is strongly distorted, and lies 25% of the way to the tetragonal phase.", "r²SCAN+rVV10": 3.22, "r²SCAN": 3.27, "PBEsol": 2.83, "LDA": 2.75, "HSE06": 4.49}], "agreement": {"margin": 0.03, "all methods": {"on_each_member's_sign": {"agree": 3, "disagree": 0}, "on_each_pair's_order": {"agree": 3, "disagree": 0}}, "r²SCAN against r²SCAN+rVV10": {"on_each_member's_sign": {"agree": 3, "disagree": 0}, "on_each_pair's_order": {"agree": 3, "disagree": 0}, "mean_difference": 0.0133, "mean_absolute_difference_as_percent_of_the_mean_size": 0.5, "mean_absolute_difference_in_changes_between_members_as_percent_of_their_mean_size": 3.4}, "PBEsol against r²SCAN+rVV10": {"on_each_member's_sign": {"agree": 3, "disagree": 0}, "on_each_pair's_order": {"agree": 3, "disagree": 0}, "mean_difference": -0.47, "mean_absolute_difference_as_percent_of_the_mean_size": 11.8, "mean_absolute_difference_in_changes_between_members_as_percent_of_their_mean_size": 11.9}, "LDA against r²SCAN+rVV10": {"on_each_member's_sign": {"agree": 3, "disagree": 0}, "on_each_pair's_order": {"agree": 3, "disagree": 0}, "mean_difference": -0.5, "mean_absolute_difference_as_percent_of_the_mean_size": 12.6, "mean_absolute_difference_in_changes_between_members_as_percent_of_their_mean_size": 10.8}, "HSE06 against r²SCAN+rVV10": {"on_each_member's_sign": {"agree": 3, "disagree": 0}, "on_each_pair's_order": {"agree": 3, "disagree": 0}, "mean_difference": 1.24, "mean_absolute_difference_as_percent_of_the_mean_size": 31.3, "mean_absolute_difference_in_changes_between_members_as_percent_of_their_mean_size": 8.0}}}, {"quantity": "the barrier to uniform reversal by the tetragonal structure, in meV per formula unit", "methods_and_checks": ["DFT, from structures that the learned potential PET-MAD proposed. Each semilocal functional has its own relaxations, and any other method is a single point on those of r²SCAN+rVV10. A barrier is its top over the starting state, so it leaves out the larger climb from any lower structure on the way. Barriers have no measured values. The nearest checks against measurements follow, for r²SCAN+rVV10. The steepest slope of a uniform reversal's energy against its polarisation, on the route where it's least, against the coercive fields along c of (111) HfO2 films with Ce, Y or Zr: 7.7 times as large on 5 values (mark 50%). This missed our marks. Films switch by nuclei and moving walls."], "members": [{"member": "n = 0 (Hf32O64)", "r²SCAN+rVV10": 85.6, "r²SCAN": 84.6, "PBEsol": 79.8, "LDA": 78.9, "HSE06": 80.2, "RPA@r²SCAN": 83.9}, {"member": "n = 1 (Hf29Al2TiO63)", "r²SCAN+rVV10": 71.6, "r²SCAN": 66.5, "PBEsol": 69.0, "LDA": 66.8, "HSE06": 66.1}, {"member": "n = 2 (Hf26Al4Ti2O62)", "note": "Its own record lists a doubt. The cell that is listed as the polar phase is strongly distorted, and lies 25% of the way to the tetragonal phase. In r²SCAN, the reversed state of the route by the tetragonal structure distorted past our own limits for counting it as that phase, or changed its variant. On the route by the tetragonal structure, in r²SCAN+rVV10, PBEsol and LDA, an atom ends on another site than its own, as when it fills a vacancy. That hop is part of the route's energies and of the charge that it moves.", "PBEsol": 22.2, "LDA": 13.3, "HSE06": 27.1}]}, {"quantity": "the barrier to uniform reversal across the cation planes, in meV per formula unit", "methods_and_checks": ["DFT, from structures that the learned potential PET-MAD proposed. Each semilocal functional has its own relaxations, and any other method is a single point on those of r²SCAN+rVV10. A barrier is its top over the starting state, so it leaves out the larger climb from any lower structure on the way. Barriers have no measured values. The nearest checks against measurements follow, for r²SCAN+rVV10. The steepest slope of a uniform reversal's energy against its polarisation, on the route where it's least, against the coercive fields along c of (111) HfO2 films with Ce, Y or Zr: 7.7 times as large on 5 values (mark 50%). This missed our marks. Films switch by nuclei and moving walls."], "members": [{"member": "n = 0 (Hf32O64)", "r²SCAN+rVV10": 167.7, "r²SCAN": 182.0, "PBEsol": 170.5, "LDA": 166.2, "HSE06": 200.1, "RPA@r²SCAN": 180.2}, {"member": "n = 1 (Hf29Al2TiO63)", "r²SCAN+rVV10": 151.3, "r²SCAN": 165.4, "PBEsol": 149.5, "LDA": 143.0, "HSE06": 180.1}, {"member": "n = 2 (Hf26Al4Ti2O62)", "note": "Its own record lists a doubt. The cell that is listed as the polar phase is strongly distorted, and lies 25% of the way to the tetragonal phase.", "r²SCAN": 183.3, "PBEsol": 162.8, "LDA": 156.4, "HSE06": 196.1}]}, {"quantity": "the barrier on the lowest free path found, in meV per formula unit", "methods_and_checks": ["DFT, from structures that the learned potential PET-MAD proposed. Each semilocal functional has its own relaxations, and any other method is a single point on those of r²SCAN+rVV10. A barrier is its top over the starting state, so it leaves out the larger climb from any lower structure on the way. On a free path the rows of atoms needn't reverse in step, so its barrier depends on the cell's size. The main method is r²SCAN+rVV10. The other methods have only the saddle that is highest in the main one. Barriers have no measured values. The nearest checks against measurements follow, for r²SCAN+rVV10. The steepest slope of a uniform reversal's energy against its polarisation, on the route where it's least, against the coercive fields along c of (111) HfO2 films with Ce, Y or Zr: 7.7 times as large on 5 values (mark 50%). This missed our marks. Films switch by nuclei and moving walls."], "members": [{"member": "n = 0 (Hf32O64)", "r²SCAN+rVV10": 60.9, "r²SCAN": 65.4, "PBEsol": 60.0, "LDA": 59.7}, {"member": "n = 1 (Hf29Al2TiO63)", "note": "Its own record lists a doubt. The free path's top lies at 1.16 eV a cell in PET-MAD and 1.12 in r²SCAN+rVV10, where an atom has moved 0.70 Å from the path. So the search is a poor guide here, and it wasn't tested that this saddle still joins the two states.", "r²SCAN+rVV10": 34.9, "r²SCAN": 30.4, "PBEsol": 35.5, "LDA": 35.9, "HSE06": 29.6}, {"member": "n = 2 (Hf26Al4Ti2O62)", "note": "The free path began as the route by the tetragonal structure. Its own record lists a doubt. The cell that is listed as the polar phase is strongly distorted, and lies 25% of the way to the tetragonal phase. In r²SCAN, PBEsol and LDA no saddle was found near the free path's top, so it has no value there. On the route by the tetragonal structure, in r²SCAN+rVV10, PBEsol and LDA, an atom ends on another site than its own, as when it fills a vacancy. That hop is part of the route's energies and of the charge that it moves. In PET-MAD the free path passes through a structure 21 meV per formula unit below both polar states. The barrier that is given counts from the start, and the climb out of that structure is larger.", "HSE06": 12.2}]}, {"quantity": "the polarisation that reverses by the tetragonal structure, in μC/cm²", "methods_and_checks": ["DFT, from structures that the learned potential PET-MAD proposed. Each semilocal functional has its own relaxations, and any other method is a single point on those of r²SCAN+rVV10. The nearest checks against measurements follow, for r²SCAN+rVV10. The polarisation by the tetragonal route, against spontaneous ones inferred from Y-doped HfO2 films: 12% off on 3 values (mark 20%). This met our marks. That polarisation, against √3 times the remanent one of (111) HfO2 films with Ce, Y or Zr: 2.1 times as large on 5 values (mark 20%); the changes are 46% off; 2 of 2 go the right way. This missed our marks. A remanent value counts only the part of a film that is polar and switches."], "members": [{"member": "n = 0 (Hf32O64)", "r²SCAN+rVV10": 53.9, "r²SCAN": 52.2, "PBEsol": 54.4, "LDA": 56.9}, {"member": "n = 1 (Hf29Al2TiO63)", "r²SCAN+rVV10": 45.5, "r²SCAN": 42.5, "PBEsol": 46.3, "LDA": 49.0}, {"member": "n = 2 (Hf26Al4Ti2O62)", "note": "Its own record lists a doubt. The cell that is listed as the polar phase is strongly distorted, and lies 25% of the way to the tetragonal phase. In r²SCAN, the reversed state of the route by the tetragonal structure distorted past our own limits for counting it as that phase, or changed its variant. On the route by the tetragonal structure, in r²SCAN+rVV10, PBEsol and LDA, an atom ends on another site than its own, as when it fills a vacancy. That hop is part of the route's energies and of the charge that it moves.", "PBEsol": 33.3, "LDA": 36.4}]}, {"quantity": "the polarisation that reverses across the cation planes, in μC/cm²", "methods_and_checks": ["DFT, from structures that the learned potential PET-MAD proposed. Each semilocal functional has its own relaxations, and any other method is a single point on those of r²SCAN+rVV10. The nearest checks against measurements follow, for r²SCAN+rVV10. The polarisation by the tetragonal route, against spontaneous ones inferred from Y-doped HfO2 films: 12% off on 3 values (mark 20%). This met our marks. That polarisation, against √3 times the remanent one of (111) HfO2 films with Ce, Y or Zr: 2.1 times as large on 5 values (mark 20%); the changes are 46% off; 2 of 2 go the right way. This missed our marks. A remanent value counts only the part of a film that is polar and switches."], "members": [{"member": "n = 0 (Hf32O64)", "r²SCAN+rVV10": 68.2, "r²SCAN": 69.3, "PBEsol": 67.7, "LDA": 67.4}, {"member": "n = 1 (Hf29Al2TiO63)", "r²SCAN+rVV10": 74.2, "r²SCAN": 76.2, "PBEsol": 73.2, "LDA": 72.3}, {"member": "n = 2 (Hf26Al4Ti2O62)", "note": "Its own record lists a doubt. The cell that is listed as the polar phase is strongly distorted, and lies 25% of the way to the tetragonal phase.", "r²SCAN": 89.0, "PBEsol": 83.4, "LDA": 81.3}]}]}